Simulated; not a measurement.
{"formula": "Zn3GaRhO6", "space_group": "R3m", "property": "lattice thermal conductivity", "of": {"temperature_K": 300}, "method": {"name": "the phonons' Boltzmann equation with three-phonon, four-phonon and isotope scattering, and wave-like tunnelling between branches, on forces from r²SCAN", "program": "The DFT code, phono3py 4.13 and FourPhonon 1.3, with our own scripts for the force constants", "known_error": "In our test of r²SCAN near 300 K on 44 crystals that are bonded in three dimensions, it lay typically 13% above single crystals' measured values and 50% above polycrystals', and one in ten was off by a factor of 2."}, "notes": ["The conductivity is a mean over directions, for the perfect lattice as it is at 0 K, whether or not that survives to this temperature.", "The force constants were fitted to the forces in 128 randomly displaced supercells, with Born charges found by perturbation theory with r²SCAN.", "The strongest bonds set the cubic forces' share, which says little of a loosely held atom.", "The carriers' medians are weighted by the heat that each mode carries, and that of the free path needn't be the product of the other two. These medians follow whichever modes still carry the heat, so more scattering can raise them.", "The carriers' speed along a direction is only its part that way, and the figures that name no direction are of the mean.", "Branches are counted from the lowest at each wavevector.", "The phonons' mesh has 867 wavevectors, and a listed mode's share of the heat is that of all its equivalent wavevectors together. The modes nearest Γ also stand for the longer waves that the mesh misses, so their shares, and those of the lowest frequencies, depend on the mesh.", "Tunnelling between branches is in the conductivity, and is left out of the shares of the heat and of the medians.", "The grains' walls are taken to scatter every phonon. The values by axis within one grain include tunnelling.", "The crystal is taken as perfectly ordered, and any mixing of its elements on one kind of site, as in a solid solution, would usually lower the conductivity, and greatly if their masses differ widely.", "An element's sites are numbered in the order in which the structure lists them.", "Wavevectors q are in the reciprocal axes of the conventional cell.", "The remaining notes are on the crystal's structure and ground state.", "The gap of an oxide of Zn, Cd, In or tetravalent Sn in r²SCAN is often half the real one."], "values": {"conductivity_W_per_m_K": 30, "conductivity_by_axis_W_per_m_K": {"a": 39, "b": 39, "c": 13}, "isotopically_pure_conductivity_W_per_m_K": 32, "conductivity_in_100_nm_grains_W_per_m_K": 16, "conductivity_by_axis_within_one_100_nm_grain_W_per_m_K": {"a": 21, "b": 21, "c": 4.7}, "frequency_below_which_heat_is_carried_in_100_nm_grains_cm-1": {"50%": 117, "90%": 225}, "percent_of_heat_by_the_lowest_three_branches_in_100_nm_grains": 32, "lattice_thermal_diffusivity_mm2_per_s": 11, "isochoric_heat_capacity_MJ_per_m3_K": 2.83, "heat_carriers": {"median_free_path_nm": 71, "median_speed_km_per_s": 3.2, "median_lifetime_ps": 24, "percent_of_heat_capacity_that_carries_half_the_heat": 2.5}, "heat_carriers_along_the_best_direction": {"median_speed_km_per_s": 2.5, "median_lifetime_ps": 20, "percent_of_heat_capacity_that_carries_half_the_heat": 1.8}, "heat_carriers_along_the_worst_direction": {"median_speed_km_per_s": 2.5, "median_lifetime_ps": 48, "percent_of_heat_capacity_that_carries_half_the_heat": 0.19}, "frequency_below_which_heat_is_carried_cm-1": {"50%": 88, "90%": 199}, "percent_of_heat_by_frequency_cm-1": {"0 to 25": 6, "25 to 50": 18, "50 to 75": 17, "75 to 100": 18, "100 to 125": 11, "125 to 150": 9, "150 to 175": 6, "175 to 200": 6, "200 to 225": 4, "225 to 250": 2, "over 250": 4}, "percent_of_heat_by_branch": {"1": 17, "2": 15, "3": 13, "4": 6, "5": 10, "6": 5, "7 to 33": 34}, "modes_that_carry_the_most_heat": [{"branch": 3, "at": "q = (1/17, 0, 0)", "equivalent_wavevectors": 6, "frequency_cm-1": 47, "speed_km_per_s": 6.5, "lifetime_ps": 140, "percent_of_heat": 7.5}, {"branch": 2, "at": "q = (1/17, 0, 0)", "equivalent_wavevectors": 6, "frequency_cm-1": 21, "speed_km_per_s": 2.9, "lifetime_ps": 250, "percent_of_heat": 2.6}, {"branch": 5, "at": "q = (0, 0, 1)", "equivalent_wavevectors": 2, "frequency_cm-1": 54, "speed_km_per_s": 6.5, "lifetime_ps": 71, "percent_of_heat": 1.8}, {"branch": 6, "at": "q = (1/17, 1/17, 1)", "equivalent_wavevectors": 12, "frequency_cm-1": 90, "speed_km_per_s": 5.5, "lifetime_ps": 29, "percent_of_heat": 1.8}, {"branch": 1, "at": "q = (1/17, 0, 0)", "equivalent_wavevectors": 6, "frequency_cm-1": 16, "speed_km_per_s": 2.8, "lifetime_ps": 170, "percent_of_heat": 1.7}, {"branch": 5, "at": "q = (1/17, 0, 1)", "equivalent_wavevectors": 6, "frequency_cm-1": 66, "speed_km_per_s": 5.6, "lifetime_ps": 41, "percent_of_heat": 1.7}, {"branch": 5, "at": "q = (0, 1/17, 1)", "equivalent_wavevectors": 6, "frequency_cm-1": 65, "speed_km_per_s": 5.6, "lifetime_ps": 40, "percent_of_heat": 1.6}, {"branch": 2, "at": "q = (0, 1/17, 1)", "equivalent_wavevectors": 6, "frequency_cm-1": 37, "speed_km_per_s": 3.4, "lifetime_ps": 93, "percent_of_heat": 1.4}], "heat_capacity_weighted_anharmonic_linewidth_percent_of_frequency": 1.0, "cubic_forces_at_classical_thermal_displacements_percent_of_harmonic": 17, "four_phonon_percent_of_heat_carrying_phonons_scattering": 9, "tunnelling_percent_of_conductivity": 1}, "structure": {"cell": {"a": 3.224, "c": 41.029}, "sites": [["Zn", "3a", 0, 0, 0], ["Zn", "3a", 0, 0, 0.1286], ["Zn", "3a", 0, 0, 0.5258], ["Ga", "3a", 0, 0, 0.3976], ["Rh", "3a", 0, 0, 0.2629], ["O", "3a", 0, 0, 0.0644], ["O", "3a", 0, 0, 0.1766], ["O", "3a", 0, 0, 0.3493], ["O", "3a", 0, 0, 0.4461], ["O", "3a", 0, 0, 0.5735], ["O", "3a", 0, 0, 0.9524]], "relaxed_in": "r²SCAN", "starting_structure": "a calculated one, made by putting other elements into a structure from the Materials Project or the Crystallography Open Database and relaxing it with the learned potential PET-OMat"}, "ground_state": {"method": "r²SCAN", "program": "dft", "energy_above_hull_meV_per_atom": 32, "magnetic_order": "none"}, "notes_on_the_results": {"notes": ["The conductivity would be 12% higher without four-phonon scattering, and 3% lower in the relaxation-time approximation.", "Our own correction for the longest sound waves, which phono3py's mesh samples poorly, gives 10% of the conductivity.", "By the fitted force constants, the lowest optical mode at Γ is 51 cm⁻¹, moving the atoms mostly perpendicular to c, with 47% of its kinetic energy on Rh, 20% on Zn (11% on Zn2), 20% on O and 13% on Ga; and the lowest mode of the waves that double the cell, at q = (0, 0, 3/2), is 28 cm⁻¹, moving the atoms mostly perpendicular to c, with 51% of its kinetic energy on Zn (23% on Zn1 and 22% on Zn2), 25% on Ga and 19% on O. Under 40 cm⁻¹ the fit can be off by tens of cm⁻¹, and can hide a weak instability. A mode can be low because its atoms are heavy, so these shares needn't show which atom is held most loosely.", "A separate calculation of its harmonic spectrum, by frozen waves, found no imaginary mode at its own wavevectors."]}, "run_times": {"this_property": ["Drawing of randomly displaced supercells: 2 s on 4 vCPUs (AMD EPYC).", "r²SCAN single point, 102 runs: from 8 s (55 atoms, 12 k-points) to 21 s (55 atoms, 20 k-points) on 16 vCPUs (AMD EPYC), summing to 21 min.", "r²SCAN single point, 30 runs (33 atoms): from 22 s to 34 s (both of those: 20 k-points) on 4 vCPUs, summing to 14 min.", "r²SCAN DFPT permittivity and Born charges with their ground state (11 atoms, 200 k-points, further k-points of its own for the field's response): 30 s on 16 vCPUs (AMD EPYC).", "phono3py and FourPhonon, phonon Boltzmann transport with three-phonon scattering and randomly sampled four-phonon processes, after a fit of force constants to given forces (11 atoms, 867 three-phonon q-points): 4.4 min on 16 vCPUs (AMD EPYC).", "Together these used 7.9 vCPU-hours."]}}